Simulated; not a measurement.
{"formula": "AuRhS2", "space_group": "P2/c", "property": "electric field gradients and quadrupole couplings", "method": {"name": "r²SCAN", "program": "dft", "known_error": "These runs use's own PAW data, which differ from the ground state's."}, "notes": ["The gradients are for atoms at rest. Vzz is the tensor's principal value of largest size. A coupling is the size of eQVzz/h, for the isotope's tabulated quadrupole moment Q (Stone, IAEA, INDC(NDS)-0833, 2021).", "Spin–orbit coupling is left out, which can move the gradients at and beside Au. In our tests it moved some heavy elements' by next to nothing, and Bi's in Bi₂Se₃ by over half."], "caution": "Some of these results are doubtful; see the notes after them.", "values": {"sites": {"Au": {"Vzz_1e21_V_per_m2": -39.8, "asymmetry": 0.21, "Vzz_axis": "towards a neighbouring S", "isotope": "197Au", "quadrupole_coupling_size_MHz": 526, "highest_NQR_line_MHz": 265}, "Rh": {"Vzz_1e21_V_per_m2": 5.21, "asymmetry": 0.4}, "S": {"Vzz_1e21_V_per_m2": -3.37, "asymmetry": 0.98, "isotope": "33S", "quadrupole_coupling_size_MHz": 5.66, "highest_NQR_line_MHz": 3.25}}}, "structure": {"cell": {"a": 6.821, "b": 3.556, "c": 6.167, "beta": 98.24}, "sites": [["Au", "2a", 0, 0, 0], ["Rh", "2f", 0.5, 0.2481, 0.25], ["S", "4g", 0.3226, 0.2321, 0.5535]], "relaxed_in": "r²SCAN", "starting_structure": "a calculated one from the Alexandria database"}, "ground_state": {"method": "r²SCAN", "program": "dft", "energy_above_hull_meV_per_atom": 59, "magnetic_order": "none"}, "notes_on_the_results": {"notes": ["By Löwdin's projections in the DFT code, Au's d orbitals hold 9.67 electrons, and dxy + dx²−y² − (dxz + dyz)/2 − dz² is +0.24, with z along the axis of Vzz. These counts move charge from anions to cations, so they compare only between sites with like neighbours, and to about 0.03 electron. A positive imbalance makes Vzz more positive, but uneven p orbitals, which aren't counted, often outweigh it.", "The gradient at Au is less sure than the known error says. Those of linear gold(I) were 11 to 38% too small, and those of square-planar gold(III) up to 1.9 mm/s off, most of all where the measured one is near zero.", "Where the asymmetry is near 1, Vzz's sign and axis say little.", "The remaining notes are on the crystal's structure and ground state.", "The crystal lies 59 meV per atom above another structure of this formula, one from OQMD in space group R-3m.", "In r²SCAN, a gap as narrow as this crystal's is often half the real one, or less."]}, "run_times": {"this_property": ["r²SCAN single point with electric field gradients (8 atoms, 252 k-points): 25 s on 4 vCPUs (Intel Xeon).", "r²SCAN single point (8 atoms, 252 k-points): 18 s on 4 vCPUs (AMD EPYC).", "Together these used 2.9 vCPU-minutes."]}}